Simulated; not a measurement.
{"formula": "Bi2Se3", "space_group": "R-3m", "property": "the elastic constants, and the bulk, shear and Young's moduli", "method": {"name": "small strains, starting from the crystal as relaxed in vdW-DF2", "program": "VASP 6.6.1", "run_in": "vdW-DF2", "as_run": ["VASP strained the relaxed crystal, in vdW-DF2."], "by_quantity": ["bulk modulus: vdW-DF2, Hill's mean"], "in_general": "The cell is strained slightly along each independent direction, its atoms are relaxed, and the elastic constants are read from the stresses, in the ground state's own method and magnetic order. The moduli are Hill's means for a dense polycrystal at 0 K. They say how a perfect crystal gives at first, and nothing of when it yields or breaks. Our DFT code, VASP or ABINIT gives the forces and stresses, and our own scripts fit the constants to them. Outside our DFT code they also relax the atoms, and they correct VASP's stress for its cutoff."}, "notes": ["VASP strained the relaxed crystal, in vdW-DF2."], "values": {"bulk_modulus_in_GPa": 26, "shear_modulus_in_GPa": 15, "Young's_modulus_in_GPa": 38}, "structure": {"cell": {"a": 4.339, "c": 30.409}, "sites": [["Bi", "6c", 0, 0, 0.3997], ["Se", "3a", 0, 0, 0], ["Se", "6c", 0, 0, 0.215]], "relaxed_in": "vdW-DF2", "starting_structure": "a measured one from the Crystallography Open Database"}, "notes_on_the_results": {"notes": ["Elastic constants in GPa (atoms relaxed under strains of about 1%, x along a and y in the plane of a and b): C₁₁ = 66.7, C₁₂ = 19.0, C₁₃ = 14.6, C₃₃ = 27.3, C₄₄ = 12.1, C₁₄ = −5.9.", "A polycrystal, by Hill's mean: bulk modulus 26.0 GPa, shear modulus 15.3 GPa, Young's modulus 38.3 GPa, Poisson's ratio 0.25."]}, "run_times": {"this_calculation": ["The learned potential PET-OMat, finite-difference Hessian to precondition DFT's relaxation, 5 runs (5 atoms): 7 to 14 s each on 4 vCPUs (Intel Xeon), summing to 50 s.", "VASP, vdW-DF2 relaxation in a fixed cell for the elastic constants, 5 runs (5 atoms, 16×16×16 k-mesh): from 8.3 min (3 steps) to 64 min (5 steps) on 16 vCPUs, summing to 3.4 h.", "VASP, vdW-DF2 single point for the elastic constants (5 atoms, 16×16×16 k-mesh): 3.5 min on 16 vCPUs (Intel Xeon).", "Together these used 55 vCPU-hours."]}}